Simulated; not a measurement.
{"formula": "CaHgSn", "space_group": "P6_3mc", "property": "barrier to an atom's migration", "of": {"atom": "Ca", "mechanism": "interstitial", "path": "the easiest"}, "method": {"name": "r²SCAN in a supercell, on paths from nudged elastic bands in the learned potential PET-MAD", "program": "The DFT code, with UPET 0.3.1 and ASE 3.30 for the paths", "known_error": ""}, "notes": ["The barrier is the least energy, above the lowest form of one isolated interstitial, at which the hops that were found join into an endless path. The energy to make the interstitial, its binding to other defects, and zero-point motion are left out.", "The supercell has 54 atoms and repeats every 11.4 Å, with the crystal's lattice held. The interstitial is neutral, since the crystal is a metal.", "The potential's own figures, the hops' lengths and the size corrections come from structures that the learned potential PET-MAD relaxed and DFT didn't. The potential was trained on r²SCAN.", "Each energy has its own size correction, for the strain between the defect and its periodic copies, which the potential finds in a cell of 216 atoms.", "The search follows a limited number of forms and hops, and can miss a lower path.", "Fixed settings of the search for hops, unless a run says otherwise: BFGS relaxes the defect's forms to 0.015 eV/Å or for 150 steps, whichever comes first. Each hop is first relaxed halfway along, in up to 5 of the roomiest ways past the atoms in between. Only hops that may bear on a barrier, and a few more, get a band, by one of those ways. Another way gets one only if its middle lies below that band's top, so a lower way can be missed. A band starts with 5 to 9 images between its ends, and has springs of 1 eV/Å² and the improved tangent. FIRE moves it to 0.3 eV/Å or for 25 steps, and then, with its top image climbing and looser limits for the others, to 0.04 eV/Å or for 80 steps. A band that passes a resting place is split there. A top image that hasn't settled is then moved on its own, by BFGS. A hop is given up if its ends relax to other places, if over 0.12 eV/Å is left on its top image, or if an atom jumps over 2.2 Å between images. In a larger cell BFGS relaxes each form and saddle to 0.01 eV/Å or for 110 steps, with a saddle kept from moving along its unstable mode, or along its band if none is found. It counts as lost there if its fastest atom's distance to one of its 4 nearest neighbours changes by over 0.3 Å. Any band still running 120 minutes into the search is stopped, and so is any relaxation at 180 minutes.", "Fixed settings of the denser bands in PET-MAD: up to 12 hops that still have no saddle, and may decide the easiest path or the barrier that was asked for, get such bands from two starts, and keep the lower. Those have 7 to 35 images between their ends, whatever number the run has set, and springs of 5 eV/Å². FIRE moves them whole for up to 250 steps, and only then do their top images climb, by BFGS. They are given up 220 minutes into the search, and in this potential the search's other two limits on time are 180 minutes longer than usual.", "Fixed settings of DFT's correction of a hop: it takes up to 10 quasi-Newton steps, which start from the potential's force constants and move no atom over 0.2 Å. They end once the next is predicted to change the energy by under 0.02 eV, or 0.06 after the last that is allowed, and that change is added. A saddle whose first forces reach 0.15 eV/Å (rms) is also tested by a step off it, if any step is left.", "The values leave out spin–orbit coupling."], "values": {"barrier_eV": 0.91, "path_crosses_the_crystal": "in the ab plane", "hops_calculated_in_DFT": [{"between": "two like interstitial sites", "atoms_move_by_Å": [2.81, 2.81], "saddle_above_the_lowest_form_eV": 0.91}], "neighbours_of_the_atom_that_moves_farthest": {"at_the_limiting_saddle": "3 Hg at 2.92 to 3.08 Å and 3 Sn at 2.94 to 3.08 Å", "nearest_other_atom_there": "Ca at 3.35 Å", "nearest_Hg_there_had_they_not_moved": "2.41 to 3.01 Å", "nearest_Hg_when_it_is_on_its_lattice_site": "3 at 3.14 Å"}, "size_correction_in_the_barrier_eV": -0.06, "by_the_learned_potential_alone": {"barrier_eV": 1.01, "energies_along_the_limiting_hop_without_size_correction_eV": [0.0, 0.19, 0.56, 0.91, 1.07, 0.92, 0.58, 0.2, 0.0], "limiting_hop_bows_by_Å": 0.0}}, "structure": {"cell": {"a": 4.834, "c": 7.809}, "sites": [["Ca", "2a", 0, 0, 0], ["Hg", "2b", "1/3", "2/3", 0.1854], ["Sn", "2b", "1/3", "2/3", 0.7873]], "relaxed_in": "r²SCAN", "starting_structure": "a calculated one from the Materials Project"}, "ground_state": {"method": "r²SCAN", "program": "dft", "energy_above_hull_meV_per_atom": 0, "magnetic_order": "none"}, "notes_on_the_results": {"notes": ["As the potential relaxes it, without DFT, the interstitial is at (0.33, 0.67, 0.46), with 4 Hg at 2.81 to 3.24 Å, 4 Sn at 2.89 to 3.08 Å and 3 Ca at 3.15 Å.", "On the potential's interstitial and saddle, r²SCAN found forces of 0.08 eV/Å (rms). Relaxing them in r²SCAN moved atoms by up to 0.11 Å. That took 1 step for the interstitial and 1 step for the saddle.", "Of 6 candidate hops, the potential has a finished band for 4. The search dropped 2 of the 6 beforehand, for lying over about 5 eV halfway or for sliding to another resting place. With no correction for the cell's size, it has the limiting hop's top at 1.07 eV. The lowest hops that this calculation left to the potential are one in which 2 atoms move together, by 4.56 and 2.81 Å, with its top at 2.74 eV; another in which 2 atoms move together, by 4.56 and 2.81 Å, at 2.74 eV; one in which 2 atoms move together, by 5.05 and 2.81 Å, at 2.75 eV.", "Joining hops into one network in all three directions takes 2.75 eV without a size correction, by a calculation that rests partly on structures which only the potential relaxed.", "In the supercell the potential has 1.07 eV for the saddle that limits its own easiest path, and on the same structures, with no atom moved, a second potential, PET-OMat, has 1.06 eV."]}, "run_times": {"this_property": ["The learned potential PET-MAD, relaxations and nudged elastic bands for an interstitial's hops, then single points of the smaller cell in PET-OMat (55 atoms, at least 4 paths, minima and saddles relaxed again with 217 atoms): 5.1 min on 16 vCPUs (AMD EPYC).", "The learned potential PET-MAD, finite-difference Hessian to precondition DFT's steps, 2 runs (55 atoms): 27 to 28 s each on 4 vCPUs (Intel Xeon).", "r²SCAN single point, 4 runs (55 atoms, 50 k-points): 38 s to 2.4 min each on 16 vCPUs, summing to 6.1 min.", "Together these used 3.0 vCPU-hours."]}}